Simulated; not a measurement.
{"formula": "IrBiP", "space_group": "P2_1/c", "property": "band gap", "method": {"name": "HSE06, without phonons or spin–orbit coupling, but for the values that name the coupling", "program": "dft", "known_error": "In our tests on nine compounds of Pd, Pt or Ir without moments, none an oxide, fluoride or chloride, HSE06 missed the measured gap by 0.3 eV on average, either way."}, "notes": ["In our tests on eight semiconductors of Ru or Ir, HSE06's gaps were 0.3 eV wider than measured on average, and r²SCAN's were the nearer in six.", "HSE06's band edges were sought on its k-mesh, at points where the ground state's bands lie at or near their edges, and where its own levels pointed to a narrower gap. So a place that symmetry doesn't fix is usually taken from those bands, and is only rough.", "The change that spin–orbit coupling makes to the gap is from HSE06 made self-consistent with it.", "Coordinates of k are in the reciprocal axes of the conventional cell."], "structure": {"cell": {"a": 6.415, "b": 6.31, "c": 6.387, "beta": 112.63}, "sites": [["Ir", "4e", 0.1953, 0.0253, 0.2001], ["Bi", "4e", 0.3444, 0.6243, 0.1426], ["P", "4e", 0.1435, 0.14, 0.8321]], "relaxed_in": "r²SCAN", "starting_structure": "a calculated one from the Open Quantum Materials Database"}, "values": {"band_gap_eV": 0.43, "gap_type": "indirect", "valence_top_at": "near k = (0.39, 0, −0.38)", "conduction_bottom_at": "near k = (0.57, 0.47, −0.42)", "least_direct_gap_eV": 0.63, "least_direct_gap_at": "near k = (0.57, 0.47, −0.42)", "band_gap_with_spin_orbit_eV": 0.44, "least_direct_gap_with_spin_orbit_eV": 0.51}, "ground_state": {"method": "r²SCAN", "program": "dft", "energy_above_hull_meV_per_atom": 9, "band_gap_eV": 0.22, "band_gap_with_spin_orbit_eV": 0.24, "magnetic_order": "none"}, "notes_on_the_results": {"notes": ["The coupling changes the ground state's gap, and its direct gaps on average, by so little that the bands are taken not to be inverted by it."]}, "run_times": {"this_property": ["HSE06 single point with band energies, 13 runs (12 atoms): from 28 s (3×3×3 k-mesh, bands at 9 k-points) to 64 s (3×3×3 k-mesh, bands at 21 k-points) on 16 vCPUs (AMD EPYC), summing to 9.6 min.", "HSE06+SOC single point with band energies, 3 runs (12 atoms, 40 k-points): from 2.2 min (bands at 4 k-points) to 3.2 min (bands at 14 k-points) on 32 vCPUs (AMD EPYC), summing to 8.0 min.", "Together these used 6.8 vCPU-hours."]}}